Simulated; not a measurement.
{"material": "amorphous Ta₅₁Si₂₆Ti₂₃ oxide", "nominal_atomic_percent": {"O": 69.28, "Si": 7.99, "Ta": 15.67, "Ti": 7.07}, "how_its_cells_were_made": "The learned potential PET-MAD-S 1.6 cooled 6 melts of about 102 atoms (starting temperature 4000 to 4500 K) at 88 to 99 K/ps, with its pressure corrected to DFT's, to 45% of their starting temperature, and then to 300 K in a few ps. VASP, in r²SCAN+rVV10 without spin, then relaxed each glass's atoms and volume at 0 K. Springs kept the hot anions from pairing. So fast a quench leaves more disorder than a real glass has, and the composition may really crystallise or unmix.", "cell": "Number 5 of 6. One cell's values scatter about the glass's.", "atoms_in_the_cell": {"O": 70, "Si": 8, "Ta": 16, "Ti": 7}, "structure": {"method": "A learned potential's quench, last relaxed in r²SCAN+rVV10 by our DFT code.", "cubic_cell_side_angstrom": 11.038, "positions_angstrom": {"O": [[6.27, 1.63, 0.71], [10.99, 1.05, 7.33], [4.69, 8.83, 2.7], [5.81, 0.33, 7.73], [9.46, 5.92, 7.79], [2.43, 4.77, 0.36], [8.81, 7.63, 4.88], [7.17, 0.56, 3.34], [2.11, 9.35, 7.86], [1.92, 1.29, 9.23], [10.53, 3.55, 7.19], [5.64, 10.13, 0.32], [2.5, 10.16, 1.82], [8.29, 10.81, 7.0], [0.87, 10.31, 5.49], [7.29, 5.32, 1.12], [2.29, 3.27, 7.43], [9.83, 1.08, 2.38], [3.1, 8.09, 5.6], [4.63, 0.49, 2.42], [5.57, 1.16, 5.09], [8.44, 3.02, 0.28], [7.34, 9.27, 3.09], [11.01, 3.08, 4.09], [5.46, 7.18, 6.26], [4.65, 7.61, 0.1], [6.09, 9.65, 5.55], [3.57, 5.23, 9.16], [2.56, 4.29, 2.99], [7.56, 7.59, 10.99], [9.04, 0.62, 9.65], [10.3, 9.13, 3.04], [7.67, 9.55, 9.33], [0.5, 7.19, 7.92], [8.31, 2.59, 5.72], [9.4, 10.97, 4.67], [2.51, 9.23, 10.61], [3.54, 10.45, 4.33], [9.18, 6.91, 2.01], [10.68, 2.7, 9.78], [0.92, 1.11, 0.81], [0.17, 7.44, 5.2], [10.19, 9.19, 7.2], [5.78, 3.86, 10.42], [3.26, 0.49, 6.72], [3.48, 3.3, 5.17], [5.12, 3.1, 7.63], [3.5, 5.54, 6.55], [2.34, 7.06, 1.91], [0.18, 5.68, 3.27], [5.46, 8.79, 8.59], [0.9, 4.74, 9.16], [1.57, 6.88, 10.16], [3.75, 0.86, 0.02], [7.77, 7.93, 7.2], [7.66, 3.09, 2.81], [5.95, 3.73, 4.66], [0.32, 10.25, 9.89], [4.33, 6.14, 4.15], [1.29, 4.84, 5.51], [9.48, 5.75, 10.67], [6.25, 6.11, 8.56], [8.96, 10.04, 0.9], [9.7, 5.1, 5.26], [10.25, 8.1, 9.81], [0.34, 3.7, 1.53], [5.1, 3.77, 2.14], [2.05, 1.36, 3.16], [7.33, 5.35, 6.41], [8.07, 3.45, 8.43]], "Si": [[4.04, 6.8, 5.65], [8.41, 6.41, 0.71], [3.06, 0.14, 2.97], [6.74, 6.7, 7.08], [5.12, 0.57, 0.8], [2.6, 4.22, 6.19], [2.18, 5.37, 9.96], [0.03, 4.63, 4.54]], "Ta": [[8.78, 4.14, 6.78], [6.08, 8.6, 10.29], [8.95, 10.43, 2.9], [5.82, 10.15, 3.82], [0.35, 2.11, 2.46], [6.8, 3.5, 1.13], [9.9, 7.46, 6.5], [0.72, 2.51, 8.24], [1.98, 0.19, 10.71], [2.51, 9.91, 6.04], [4.36, 4.31, 3.75], [9.33, 9.89, 10.17], [3.43, 8.4, 1.35], [1.12, 8.56, 9.22], [5.26, 4.51, 8.84], [7.08, 2.26, 4.37]], "Ti": [[6.87, 9.84, 7.4], [8.93, 2.43, 9.75], [1.53, 5.16, 1.91], [10.57, 6.12, 9.25], [10.06, 7.39, 3.6], [10.07, 10.83, 6.35], [4.81, 1.42, 6.78]]}}, "density": {"method": "The volume that VASP's r²SCAN+rVV10 gave after the learned potential's quench.", "known_error": "It was 4% from the measured density (root mean square) in 45 oxide glasses and dense films.", "g_per_cm3": 5.65}, "thermal_conductivity": {"method": "Calculated by the harmonic theory of Allen and Feldman, in r²SCAN+rVV10 without spin, by our plane-wave PAW DFT code. That relaxed the cell's atoms again at its volume, to 0.003 eV/Å, and found its force constants by perturbation theory, at 500 eV and Γ. They were interpolated to 4×4×4 wavevectors, with the long-ranged forces of the Born charges. A mode's diffusivity sums its couplings to the others by the heat flux, and we gave that sum's delta function a Gaussian's standard deviation of 1.2 meV, which is four spacings of the lower half of the modes. The modes have Bose–Einstein statistics, and the structure is frozen at every temperature. Anharmonicity, the long free paths of sound waves, any electrons' heat and a film's interfaces are left out.", "known_error": "It usually reads low, and it failed its check on films. For about 55 bulk oxide glasses at room temperature, it gave a median 0.8 of the measured value, and 0.65 to 1.1 for eight in ten. About a quarter of those were measured as diffusivities, which we multiplied by our own heat capacities. For 19 oxide and nitride films the median was 0.8 too, but that range was 0.5 to 1.6, and it predicted the changes between one laboratory's films no better than assuming none. In–Zn and In–Ga–Zn oxides read 0.45 to 0.75, and no oxide of Hf or Zr could be checked. Other temperatures are nearly unchecked, and the cold values can be much lower still, as Si₃N₄'s was at 100 K.", "cautions": ["Some of these results are doubtful; see the notes after them."], "at_300_k_w_per_m_k": 0.741, "along_x_y_and_z_at_300_k_w_per_m_k": [0.721, 0.718, 0.785], "by_temperature_w_per_m_k": {"100 K": 0.39, "150 K": 0.525, "200 K": 0.619, "250 K": 0.689, "300 K": 0.741, "400 K": 0.813, "500 K": 0.857, "600 K": 0.885}, "notes_on_the_results": {"cautions": ["In this cell, some interpolated modes away from Γ are imaginary, and are left out."]}}, "dielectric_response": {"method": "Perturbation theory in r²SCAN+rVV10 by our DFT code, on a shifted 2×2×2 mesh, with the ions' part from the harmonic modes at Γ. One soft mode can dominate that part in a cell.", "known_error": "These weren't themselves checked against measurements. In 356 oxide cells both constants were a median 2% above those of a method in VASP, whose static constant erred by about 25% against measured oxides. That one was 1.6 to 1.8 times too high for five of nine films with much La or Zr, and only 0.4 to 0.6 of the four highest measured constants, those of Nb₂O₅, SrTa₂O₆, LaLuO₃ and a bismuth borate.", "electronic_dielectric_constant": 3.94, "static_dielectric_constant": 15.0, "mean_born_charges_e": {"O": -2.3, "Si": 3.89, "Ta": 5.97, "Ti": 4.96}}, "run_times": ["r²SCAN+rVV10 relaxation, perturbation theory with a field and Allen–Feldman sums in our DFT code (101 atoms): 544 s on 16 vCPUs (AMD EPYC)."]}